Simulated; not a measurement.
{"formula": "K2PtAs2", "space_group": "Cmcm", "property": "Seebeck coefficient against doping and temperature", "of": {"carriers": "electrons"}, "method": {"name": "Boltzmann equation at a constant relaxation time, on r²SCAN's bands with spin–orbit coupling and without rVV10", "program": "The DFT code and BoltzTraP2 26.3.1", "known_error": "In our tests on 18 doped crystals with gaps under 1 eV in r²SCAN, it missed 76 measured coefficients by 24 μV/K in the median, and nine in ten by under 100."}, "notes": ["The undoped values hang on the gap, and the coefficient above all on the assumption that electrons and holes have the same relaxation time.", "Each mass is that of one parabolic band with as many electrons and the same conductivity or Seebeck coefficient. Those are of the electrons alone, and count the undoped crystal's own among them.", "While one sign of carrier conducts, the coefficient depends on how the relaxation time changes with energy, and not on its length. The second set of values has scattering in proportion to the density of states, which in doped crystals missed measurements by more, nearly always falling short, and sometimes had the wrong sign.", "The highest power factor is sought among the dopings of 10¹⁷ to 10²¹ per cm³ that give the coefficient the carriers' own sign, and leave the Fermi level within 0.5 eV of the gap.", "Doping only moves the Fermi level in the static crystal's bands, which is crude at 10²¹ per cm³. Phonon drag and polarons are left out, and whether the crystal can be so doped or so heated isn't calculated."], "caution": "Some of these results are doubtful; see the notes after them.", "structure": {"cell": {"a": 6.339, "b": 14.304, "c": 6.02}, "sites": [["K", "4c", 0, 0.203, 0.25], ["K", "4c", 0, 0.5806, 0.25], ["Pt", "4a", 0, 0, 0], ["As", "8g", 0.1913, 0.888, 0.25]], "relaxed_in": "r²SCAN+rVV10", "starting_structure": "a calculated one from the Materials Project"}, "values": {"net_doping_per_cm3": [1e+18, 1e+19, 1e+20, 1e+21], "seebeck_coefficient_microvolt_per_K": {"300 K": [-553, -458, -264, -82], "600 K": [35, -77, -298, -127], "900 K": [22, 4, -147, -149]}, "seebeck_coefficient_with_scattering_by_density_of_states_microvolt_per_K": {"300 K": [-484, -423, -238, -86], "600 K": [190, 87, -270, -129], "900 K": [166, 152, -11, -145]}, "seebeck_coefficient_by_axis_microvolt_per_K": {"a": {"300 K": [-658, -465, -269, -83], "600 K": [-483, -460, -325, -128], "900 K": [-385, -380, -329, -152]}, "b": {"300 K": [-520, -393, -201, -57], "600 K": [-41, -134, -266, -114], "900 K": [-69, -85, -198, -168]}, "c": {"300 K": [-10, -418, -235, -76], "600 K": [385, 372, -68, -105], "900 K": [289, 290, 265, -92]}}, "conductivity_over_relaxation_time_1e18_per_ohm_m_s": {"300 K": [0.045, 0.4, 4.0, 39], "600 K": [1.3, 1.4, 4.0, 38], "900 K": [5.8, 5.7, 6.5, 36]}, "conductivity_over_relaxation_time_by_axis_1e18_per_ohm_m_s": {"a": {"300 K": [0.11, 1.1, 11, 110], "600 K": [1.6, 2.2, 11, 100], "900 K": [6.8, 7.2, 13, 99]}, "b": {"300 K": [0.0036, 0.032, 0.29, 1.5], "600 K": [0.059, 0.062, 0.2, 1.4], "900 K": [0.21, 0.21, 0.27, 1.5]}, "c": {"300 K": [0.021, 0.12, 1.1, 8.3], "600 K": [2.4, 1.8, 1.2, 7.7], "900 K": [10, 9.8, 5.9, 7.2]}}, "undoped_seebeck_coefficient_microvolt_per_K": {"300 K": 110, "600 K": 47, "900 K": 24}, "undoped_seebeck_coefficient_with_scattering_by_density_of_states_microvolt_per_K": {"300 K": 246, "600 K": 200, "900 K": 167}, "undoped_seebeck_coefficient_by_axis_microvolt_per_K": {"a": {"300 K": -774, "600 K": -486, "900 K": -386}, "b": {"300 K": -10, "600 K": -30, "900 K": -67}, "c": {"300 K": 647, "600 K": 386, "900 K": 289}}, "undoped_conductivity_over_relaxation_time_1e18_per_ohm_m_s": {"300 K": 0.023, "600 K": 1.4, "900 K": 5.8}, "undoped_conductivity_over_relaxation_time_by_axis_1e18_per_ohm_m_s": {"a": {"300 K": 0.025, "600 K": 1.5, "900 K": 6.7}, "b": {"300 K": 0.0015, "600 K": 0.059, "900 K": 0.21}, "c": {"300 K": 0.041, "600 K": 2.5, "900 K": 10}}, "undoped_carriers_of_each_sign_per_cm3": {"300 K": 2.4e+17, "600 K": 1.5e+19, "900 K": 6.6e+19}, "fermi_level_above_the_conduction_band_bottom_eV": {"300 K": [-0.13, -0.07, -0.01, 0.1], "600 K": [-0.17, -0.16, -0.07, 0.09], "900 K": [-0.19, -0.18, -0.13, 0.07]}, "conductivity_mass_in_electron_masses": {"300 K": [0.7, 0.7, 0.71, 0.73], "600 K": [0.73, 0.73, 0.73, 0.75], "900 K": [0.76, 0.76, 0.76, 0.79]}, "seebeck_mass_in_electron_masses": {"300 K": [3.6, 3.6, 3.5, 2.9], "600 K": [2.9, 2.9, 2.9, 2.4], "900 K": [2.4, null, 2.4, 2.1]}, "highest_power_factor_over_relaxation_time_1e10_W_per_m_K2_s": {"300 K": 36, "600 K": 66, "900 K": 80}, "doping_at_that_power_factor_per_cm3": {"300 K": 4e+20, "600 K": 6e+20, "900 K": 8e+20}, "seebeck_coefficient_at_that_power_factor_microvolt_per_K": {"300 K": -160, "600 K": -172, "900 K": -164}, "gap_of_these_bands_eV": 0.33}, "ground_state": {"method": "r²SCAN+rVV10", "program": "dft", "energy_above_hull_meV_per_atom": 8, "magnetic_order": "none"}, "notes_on_the_results": {"notes": ["The undoped crystal's own electrons and holes change the coefficient by 10 μV/K or more up to 10¹⁸ per cm³ at 300 K, up to 10²⁰ at 600 K and up to 10²⁰ at 900 K, and the second set's often at heavier doping and lower temperature too. Those values, of which some even have their sign reversed, hang on the gap, and on giving electrons and holes the same relaxation time. r²SCAN usually makes a gap too narrow.", "The bands have a gap of 0.33 eV, against a gap of 0.30 eV without spin–orbit coupling.", "Within 0.3 eV of their bottom, the conduction bands have minima at a point near k = (0.51, 0.01, 0.3) (4 valleys) and at the zone-boundary point k = (0.5, 0.5, 0) (one valley, 0.03 eV higher). Here k is in the reciprocal axes of the conventional cell. Valleys with a barrier of under 15 meV between them count as one. Where two bands cross, the interpolation can make the crossing look like a valley.", "The sums count the calculated bands' states within 1.2 eV of the band edges, with BoltzTraP2's limit on the Fermi function's argument (fd._FD_XMAX) set to 60. For the second set, our script finds the mean squared velocity at each energy in bins of 0.005 meV, on up to eight randomly shifted k-meshes.", "BoltzTraP2 interpolated the bands from 467 k-points that symmetry leaves distinct, and misses further points near the edges by about 1 meV. As a check, the sums were repeated with those further points in the interpolation, with other random shifts. That changes the given tables of Seebeck coefficients and conductivities by 5% or less, with a coefficient's size taken as at least 86 μV/K and at most 500. A Seebeck mass is also null where the coefficient is under 10 μV/K in size.", "The values without an axis are for grains of all orientations side by side. It can conduct under 5% as well along b as it does at best, so the coefficient there is of little use, and a few carriers of the other sign can set it.", "The remaining notes are on the crystal's structure and ground state.", "In r²SCAN+rVV10, a gap as narrow as this crystal's is often half the real one, or less."]}, "run_times": {"this_property": ["r²SCAN single point, 2 runs (10 atoms): 13 s (36 k-points) and 30 s (144 k-points) on 4 vCPUs (AMD EPYC).", "r²SCAN single point with band energies (10 atoms, 96 k-points, bands at 98 k-points): 10 s on 16 vCPUs (AMD EPYC).", "r²SCAN single point with band energies, 3 runs (10 atoms, 96 k-points): from 21 s (bands at 10 k-points) to 30 s (bands at 45 k-points) on 4 vCPUs (AMD EPYC), summing to 79 s.", "r²SCAN+SOC single point with band energies, 4 runs (10 atoms, 64 k-points): from 22 s (bands at 82 k-points) to 2.0 min (bands at 257 k-points) on 16 vCPUs, summing to 3.6 min.", "BoltzTraP2, band interpolation and Boltzmann transport, 2 runs (10 atoms, 7 bands): 40 s (467 irreducible k-points) and 41 s (503 irreducible k-points) on 4 vCPUs (AMD EPYC).", "BoltzTraP2, band interpolation and search for valleys (10 atoms, 7 bands, 467 irreducible k-points): 7 s on 4 vCPUs (AMD EPYC).", "Together these used 74 vCPU-minutes."]}}